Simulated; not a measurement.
{"formula": "LiZnF4", "space_group": "P2_1/c", "property": "refractive index and optical absorption", "method": {"name": "r²SCAN by independent particles, moved to HSE06's gap, without excitons, local fields, phonons or spin–orbit coupling", "program": "dft", "known_error": "We have no test on magnets, and in our tests on 54 other crystals with direct gaps over 1.2 eV, it missed the refractive index measured below the gap by 3% on average."}, "notes": ["The onsets share the error of HSE06's gap. We have no test on such magnets, and in our tests on 44 magnetic insulators of 3d metals HSE06 missed the measured gap by 0.7 eV on average.", "Coordinates of k are in the reciprocal axes of the conventional cell.", "The remaining notes are on the crystal's structure and ground state.", "r²SCAN can choose the wrong magnetic order, or give one to a crystal that really has none."], "caution": "Some of these results are doubtful; see the notes after them.", "values": {"refractive_index_at_long_wavelengths": 2.19, "electronic_permittivity": 4.8, "refractive_index_at_589_nm": 2.57, "refractive_index_at_589_nm_by_polarisation": {"along c": 2.41, "along b": 2.6, "perpendicular to the bc plane": 3.07}, "birefringence_at_long_wavelengths": 0.262, "birefringence_at_589_nm": 0.663, "abbe_number": null, "onset_of_direct_absorption_at_1_per_μm_eV": 1.82, "onset_above_band_gap_eV": 0.19, "onset_of_direct_absorption_at_10_per_μm_eV": 1.84, "direct_absorption_at_589_nm_per_μm": 31, "efficiency_of_an_ideal_solar_cell_0.5_μm_thick_by_direct_absorption_percent": 23.4}, "structure": {"cell": {"a": 5.377, "b": 4.589, "c": 5.633, "beta": 113.21}, "sites": [["Li", "2a", 0, 0, 0], ["Zn", "2d", 0.5, 0, 0.5], ["F", "4e", 0.1654, 0.1806, 0.3528], ["F", "4e", 0.3528, 0.7136, 0.6448]], "relaxed_in": "r²SCAN", "starting_structure": "a calculated one from the Alexandria database"}, "ground_state": {"method": "r²SCAN", "program": "dft", "energy_above_hull_meV_per_atom": 24, "magnetic_order": "ferromagnetic"}, "notes_on_the_results": {"notes": ["Every transition is moved up by 1.15 eV, which makes the least direct gap 1.82 eV, as in HSE06. The band gap in HSE06 is 1.64 eV, and without phonons nothing is absorbed between the two.", "The transition across r²SCAN's least direct gap, at a point near k = (0.34, 0, −0.25), is weak: its Kane energy 2|p|²/m is 0.10 eV, as a mean over polarisations. No transition at that point up to 3.0 eV higher has a mean Kane energy of 1 eV. But absorption is strong just above that gap, so the transition across the least direct gap doesn't describe the edge.", "The polarisations' onsets lie close together: their spread, from where one reaches 1 per μm to where all do, is 0.02 eV.", "Up to 9 eV, the mean ε₂, smoothed by 0.1 eV, has peaks of 7.8 at 2.0 eV, 7.0 at 2.6 eV and 3.3 at 4.0 eV.", "Light of 589 nm lies above the direct gap, so the index there is the real part of a complex one, which we haven't tested and which can change fast with the wavelength. The mean index doesn't rise from 656 nm to 486, where it is 3.83 and 2.39, so it has no Abbe number.", "Sunlight (AM1.5G) offers 24.5 mA/cm² above the band gap of 1.64 eV, of which a film 500 nm thick on a mirror, with no reflection at its front, absorbs 19.1 by direct transitions. With only the radiative loss of a perfect absorber with that gap, a film's efficiency would be 23.4%. That is as uncertain as the absorption near the edge.", "The shift exceeds the gap that it corrects, so the strength of the absorption near the edge is uncertain. Where that absorption is strong, the index is uncertain too, even at long wavelengths. In a magnet one shift for all transitions is crude, and those within an ion's own shell, which colour many such crystals, are missing.", "The remaining notes are on the crystal's structure and ground state.", "In r²SCAN, a gap as narrow as this crystal's is often half the real one, or less."]}, "run_times": {"this_property": ["HSE06 single point with band energies (12 atoms, 64 k-points, bands at 4 k-points, spin-polarised): 82 s on 16 vCPUs (Intel Xeon).", "r²SCAN single point with independent-particle optics (12 atoms, 288 k-points, 75 bands, k·p interpolation between the k-points, spin-polarised): 36 s on 16 vCPUs (Intel Xeon).", "r²SCAN single point with independent-particle optics (12 atoms, 288 k-points, 1 k-point for the optics, 16 empty bands, spin-polarised): 33 s on 16 vCPUs (Intel Xeon).", "Together these used 40 vCPU-minutes."]}}